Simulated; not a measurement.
{"formula": "Co2MnSn", "space_group": "Fm-3m", "property": "magnetic moments under pressure", "method": {"name": "r²SCAN, from cells of slightly less and more volume with the shape and atoms relaxed, at 0 K", "program": "dft", "known_error": "In our tests of r²SCAN on three strongly magnetic metals, the net moment's fall with pressure was within 12% of the measured one in two of them, but three times too small in YFe₂, and in 29 crystals whose d ln m/d ln V was 1 or more, another meta-GGA found no magnetic order in half, and typically differed by a factor of two in the rest."}, "notes": ["The values leave out spin–orbit coupling.", "The remaining notes are on the crystal's structure and ground state.", "A non-collinear magnetic order, of which none was calculated, may be lower.", "r²SCAN can give a metal moments that are too large, or that the real one lacks, and can choose the wrong order."], "structure": {"cell": {"a": 5.951}, "sites": [["Co", "8c", 0.25, 0.25, 0.25], ["Mn", "4a", 0, 0, 0], ["Sn", "4b", 0.5, 0.5, 0.5]], "relaxed_in": "r²SCAN", "starting_structure": "a measured one from the Crystallography Open Database"}, "values": {"log_moment_slope_with_log_volume": 0.56, "hydrostatic_bulk_modulus_GPa": 172}, "ground_state": {"method": "r²SCAN", "program": "dft", "energy_above_hull_meV_per_atom": 0, "magnetic_order": "ferromagnetic"}, "notes_on_the_results": {"notes": ["With 2% less and more volume (steps of 0.02 in ln V), and the shape and atoms relaxed, in the same magnetic order, the pressure changes by +3.62 and −3.25 GPa, which is a bulk modulus of 172 GPa.", "The integral of the spin density's size, which is 1.53 μB per atom, changes by −1.07% when squeezed and by +1.16% when stretched, so d ln m/d ln V is 0.56. The net moment changes by −0.042 and +0.049 μB per formula unit."]}, "run_times": {"this_property": ["r²SCAN relaxation in a fixed cell, 3 runs (4 atoms, 16×16×16 k-mesh, spin-polarised, 1 step): 10 to 28 s each on 16 vCPUs, summing to 62 s."]}}